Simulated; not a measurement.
{"formula": "PbS", "space_group": "P6_3/mmc", "property": "band gap", "method": {"name": "HSE06, without phonons or spin–orbit coupling, but for the values that name the coupling", "program": "dft", "known_error": "In our tests on 27 semiconductors to which it gave under 1 eV, HSE06 missed the measured gap by 0.2 eV on average."}, "notes": ["The change that spin–orbit coupling makes to the gap is from HSE06 made self-consistent with it.", "In our tests on 16 gaps under 4 eV, HSE06 with the coupling was 0.2 eV narrower than measured on average, and it can be 1 eV narrower in an ionic crystal."], "caution": "Some of these results are doubtful; see the notes after them.", "values": {"band_gap_eV": 0.26, "gap_type": "indirect, but nearly direct", "valence_top_at": "Γ", "conduction_bottom_at": "M", "least_direct_gap_eV": 0.28, "least_direct_gap_at": "Γ", "band_gap_with_spin_orbit_eV": 0.0}, "measured": ["Measured on PbS (phase not stated): band gap 0.41 eV (direct, bulk).", "Measured on PbS (Fm-3m): band gap 0.41 eV (direct).", "Measured on PbS (galena, Fm-3m): band gap 0.4 eV.", "Measured on PbS (rocksalt, Fm-3m): smallest direct gap 0.41 eV (300 K).", "Measured on PbS (rocksalt, Fm-3m): smallest direct gap 0.41 eV (300 K, direct)."], "structure": {"cell": {"a": 4.092, "c": 7.317}, "sites": [["Pb", "2a", 0, 0, 0], ["S", "2c", "1/3", "2/3", 0.25]], "relaxed_in": "r²SCAN+rVV10", "starting_structure": "a calculated one from the Open Quantum Materials Database"}, "ground_state": {"method": "r²SCAN+rVV10", "program": "dft", "energy_above_hull_meV_per_atom": 68, "band_gap_eV": 0.1, "band_gap_with_spin_orbit_eV": 0.0, "magnetic_order": "none"}, "notes_on_the_results": {"notes": ["With the coupling, any gap is under 0.05 eV.", "The remaining notes are on the crystal's structure and ground state.", "The crystal lies 68 meV per atom above another structure of this formula, a measured one (COD 9013402) in space group Fm-3m."]}, "run_times": {"this_property": ["HSE06 single point with band energies, 3 runs (4 atoms, 196 k-points): from 13 s (bands at 3 k-points) to 16 s (bands at 4 k-points) on 16 vCPUs (AMD EPYC), summing to 44 s.", "HSE06+SOC single point with band energies (4 atoms, 196 k-points, bands at 2 k-points): 78 s on 16 vCPUs (AMD EPYC).", "Together these used 33 vCPU-minutes."]}}